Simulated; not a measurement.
{"material": "ScAs on InP(001)", "family": "semiconductors under one contact", "design": {"semiconductor": "InP", "face": "(001)", "contact": "ScAs"}, "name": "ScAs on InP(001)", "semiconductor": "InP", "semiconductor_face": "(001)", "contact": "ScAs", "contact_structure": "rock salt", "contact_space_group": "Fm-3m", "spin": "none, so any magnetic order is left out", "terminating_element": null, "segregated_element": null, "method": "Periodic cells of alternating semiconductor and contact, each with two interfaces and its own orientation of the contact, which takes the strain. The learned potential PET-MAD chose each cell's endings and arrangement. Our DFT code then relaxed all but the semiconductor's middle in r²SCAN (PAW, 480 eV). A barrier joins r²SCAN's Fermi level to the bulk's HSE06 band edges through the electrostatic potential in that middle, with spin–orbit coupling in the valence edge. It and the interface energy are means of the cell's two interfaces. The interface energy is against the bulk semiconductor and the strained contact, whose strain energy is the learned potential's, at the chemical potentials given, which are in the middle of any range that is left free, and against the pure element for any added atoms. That with no reservoir has each cell at the potentials that favour it least, of those that the two crystals allow. A relaxation has settled once its forces are under 0.12 eV/Å and the next step promises under 0.03 eV, or once they are under 0.35 eV/Å and two steps have gained under 0.03 eV.", "check_against_measurements": {"summary": "The calculated electron barriers were compared with 84 published values, for cleanly laid metals and a few silicides on 16 semiconductors, and their difference between two semiconductors under one contact was 0.42 eV off (root mean square), or 0.38 eV without two partly finished cases. Diamond, SiC, GaN and ZnO were then set aside, as their barriers had been 0.6 to 1.2 eV off in separate checks of changing the contact, and on the other eleven it was 0.30 eV off, against 0.58 eV for predicting none, with barriers that were 0.16 eV too low on average, and nearly 0.4 eV on ZnS, ZnTe and CdTe. The difference between two contacts on one III–V crystal was worse than predicting none, and so was that between two nitrides or other such compounds on Si or Ge. On Ge, counting a later comparison, six of the seven contacts that were calculated under 0.35 eV measure 0.49 to 0.60. The ordered alloys, InAs, GaSb, AlSb, AlP, BP, BAs, BeTe, CdSe, the polar faces of CdS, compound contacts on any of these but Si and Ge, hole barriers, interface energies and the effect of changing the face are unchecked.", "properties": {"electron barrier": {"bar": "missed, with an error in a change of 0.42 eV, against a bar of 0.40 and 1.50 for predicting no change, once two partly finished cases are counted", "least_change_taken_as_resolved": "0.45 eV"}}, "failed": {"a barrier's change between two contacts on one III–V crystal": "an error in a change of 0.22 eV, against a bar of 0.40 and 0.17 for predicting no change", "a barrier's change between two nitrides or other such compounds on Si or Ge": "an error in a change of 0.36 eV, against a bar of 0.40 and 0.26 for predicting no change"}}, "notes": ["arsenic's chemical potential is against its layers as r²SCAN relaxed them, which lie much further apart than in grey arsenic", "every interface is clean and at 0 K; the search lets the outer 3 to 4 Å of each crystal mix, which for a reactive metal can take up most or all of the contact, as that may be only 11 Å thick", "the search is short and can miss the lowest arrangement, and the barriers have no image lowering or band bending", "the k-mesh is shifted to leave out the zone's centre, so states at a band's very edge aren't sampled; a negative barrier means that the Fermi level lies in the band, and its size is rough", "VASP supplied the band edges' small steps from the k-mesh to the true extrema, and the spin–orbit shift"], "caution": "Some of these results are doubtful; see the notes after them.", "electron_barrier_eV": 0.43, "hole_barrier_eV": 0.9, "hse06_band_gap_eV": 1.34, "interface_energy_J_per_m2": 0.47, "interface_energy_with_no_reservoir_J_per_m2": 1.66, "values_are": "means over the cells", "cells_without_a_result": 0, "barrier_standard_error_eV": 0.23, "barrier_standard_error_is": "from the difference between a cell's two interfaces", "chemical_potentials_against_the_elements_eV": {"In": -0.38, "P": -0.38, "Sc": -1.61, "As": -1.61}, "cells": [{"contact_face": "(100)", "contact_strains_percent": [-3.5, -3.5], "area_angstrom2": 69.7, "formula": "As19In34P37Sc24", "electron_barrier_eV": 0.31, "hole_barrier_eV": 1.03, "interface_energy_J_per_m2": 0.3, "rough_electron_barriers_at_the_semiconductors_upper_and_lower_faces_from_the_field_in_its_middle_eV": [0.74, -0.13], "k_mesh": [4, 4, 1], "largest_force_eV_per_angstrom": 0.089, "relaxation_settled": true, "thickest_mixed_layer_angstrom": 0.1, "contact_atoms": 43, "contact_atoms_over_3.6_angstrom_from_the_semiconductors": 26, "structure_from_the_learned_potential": {"lattice_angstrom": [[8.349, 0.0, 0.0], [0.0, 8.349, 0.0], [-2.678, -1.229, 38.604]], "species": ["Sc", "As", "As", "As", "Sc", "Sc", "As", "Sc", "As", "Sc", "Sc", "Sc", "As", "Sc", "P", "Sc", "P", "P", "P", "P", "In", "In", "In", "In", "P", "P", "P", "P", "In", "In", "In", "In", "P", "P", "P", "P", "In", "In", "In", "In", "P", "P", "P", "P", "In", "In", "In", "In", "P", "P", "P", "P", "In", "In", "In", "In", "P", "P", "P", "P", "In", "In", "In", "In", "P", "P", "P", "P", "In", "In", "In", "In", "P", "P", "P", "P", "In", "In", "In", "In", "P", "P", "In", "In", "Sc", "Sc", "As", "As", "P", "P", "As", "Sc", "Sc", "Sc", "Sc", "Sc", "Sc", "Sc", "Sc", "As", "As", "As", "As", "As", "Sc", "As", "Sc", "As", "Sc", "As", "Sc", "As", "Sc", "As"], "cartesian_positions_angstrom": [[0.164, 6.242, -15.888], [6.005, 7.105, -15.739], [4.279, 2.063, -15.692], [2.596, 5.405, -15.655], [5.081, 4.611, -15.718], [3.447, 7.861, -15.677], [0.942, 0.387, -15.595], [6.8, 1.288, -15.651], [7.635, 3.794, -15.564], [1.791, 2.925, -15.577], [6.029, 7.2, -13.143], [4.25, 2.021, -13.052], [5.088, 4.553, -12.981], [0.928, 0.359, -12.934], [3.446, 7.867, -12.95], [7.72, 3.78, -12.889], [6.798, 1.321, -12.739], [1.763, 2.794, -12.741], [8.301, 6.264, -12.014], [4.114, 6.18, -11.673], [2.71, 2.166, -10.369], [5.661, 1.982, -10.338], [1.885, 6.181, -10.274], [6.388, 6.303, -10.159], [2.074, 0.045, -8.976], [6.289, 4.095, -8.934], [2.078, 4.114, -8.843], [6.27, 0.051, -8.787], [4.199, 4.196, -7.384], [4.128, 8.327, -7.377], [-0.016, 4.135, -7.37], [0.045, 8.386, -7.379], [4.174, 6.259, -5.909], [4.17, 2.088, -5.933], [0.005, 6.262, -5.944], [0.005, 2.084, -5.892], [6.262, 2.087, -4.428], [6.262, 6.262, -4.428], [2.087, 2.087, -4.428], [2.087, 6.262, -4.428], [6.262, 4.174, -2.952], [6.262, 0.0, -2.952], [2.087, 4.174, -2.952], [2.087, 0.0, -2.952], [0.0, 8.349, -1.476], [0.0, 4.174, -1.476], [4.174, 8.349, -1.476], [4.174, 4.174, -1.476], [0.0, 2.087, 0.0], [0.0, 6.262, 0.0], [4.174, 2.087, 0.0], [4.174, 6.262, 0.0], [2.087, 6.262, 1.476], [2.087, 2.087, 1.476], [6.262, 6.262, 1.476], [6.262, 2.087, 1.476], [2.087, 0.0, 2.952], [2.087, 4.174, 2.952], [6.262, 0.0, 2.952], [6.262, 4.174, 2.952], [4.174, 4.174, 4.428], [4.174, 8.349, 4.428], [0.0, 4.174, 4.428], [0.0, 0.0, 4.428], [4.149, 6.257, 5.906], [4.196, 2.091, 5.901], [0.036, 6.262, 5.904], [-0.034, 2.086, 5.901], [6.253, 2.103, 7.44], [6.27, 6.261, 7.323], [2.079, 2.09, 7.322], [2.092, 6.248, 7.452], [6.216, 8.296, 8.848], [2.116, 0.064, 8.854], [6.281, 4.245, 8.871], [2.081, 4.096, 8.88], [8.335, 8.346, 10.276], [4.185, 4.176, 10.385], [-0.001, 4.141, 10.413], [4.168, 0.008, 10.457], [3.687, 6.228, 11.822], [4.668, 2.129, 11.834], [1.113, 6.302, 11.894], [7.238, 2.012, 11.965], [3.392, 5.865, 14.444], [4.941, 2.541, 14.451], [2.411, 3.38, 14.474], [0.778, 6.712, 14.525], [7.459, 1.655, 14.566], [5.836, 5.017, 14.582], [4.116, 0.035, 14.64], [8.25, 4.17, 14.663], [1.621, 0.896, 14.723], [6.581, 7.501, 14.735], [5.778, 5.008, 17.27], [2.461, 3.372, 17.302], [7.436, 1.696, 17.349], [4.119, 0.021, 17.377], [0.798, 6.685, 17.376], [3.286, 5.864, 17.322], [4.949, 2.52, 17.344], [8.296, 4.188, 17.357], [1.6, 0.858, 17.381], [6.635, 7.527, 17.391], [8.303, 4.18, 20.134], [4.123, 0.025, 20.189], [4.956, 2.517, 20.132], [0.778, 6.694, 20.151], [1.609, 0.855, 20.145], [5.792, 5.029, 20.082], [6.628, 7.544, 20.154], [2.458, 3.352, 20.13], [3.283, 5.865, 20.09], [7.452, 1.682, 20.189]]}, "structure_relaxed_in_r2scan": {"lattice_angstrom": [[8.349, 0.0, 0.0], [0.0, 8.349, 0.0], [-2.677, -1.227, 38.597]], "species": ["Sc", "As", "As", "As", "Sc", "Sc", "As", "Sc", "As", "Sc", "Sc", "Sc", "As", "Sc", "P", "Sc", "P", "P", "P", "P", "In", "In", "In", "In", "P", "P", "P", "P", "In", "In", "In", "In", "P", "P", "P", "P", "In", "In", "In", "In", "P", "P", "P", "P", "In", "In", "In", "In", "P", "P", "P", "P", "In", "In", "In", "In", "P", "P", "P", "P", "In", "In", "In", "In", "P", "P", "P", "P", "In", "In", "In", "In", "P", "P", "P", "P", "In", "In", "In", "In", "P", "P", "In", "In", "Sc", "Sc", "As", "As", "P", "P", "As", "Sc", "Sc", "Sc", "Sc", "Sc", "Sc", "Sc", "Sc", "As", "As", "As", "As", "As", "Sc", "As", "Sc", "As", "Sc", "As", "Sc", "As", "Sc", "As"], "cartesian_positions_angstrom": [[0.151, 6.246, -15.892], [6.002, 7.096, -15.74], [4.282, 2.064, -15.699], [2.589, 5.406, -15.61], [5.085, 4.604, -15.73], [3.447, 7.864, -15.681], [0.944, 0.393, -15.615], [6.8, 1.27, -15.669], [7.633, 3.785, -15.583], [1.789, 2.925, -15.629], [6.007, 7.207, -13.145], [4.241, 2.013, -13.076], [5.097, 4.56, -12.962], [0.907, 0.354, -12.96], [3.444, 7.866, -12.953], [7.738, 3.766, -12.919], [6.78, 1.321, -12.74], [1.762, 2.769, -12.711], [8.284, 6.269, -11.992], [4.128, 6.185, -11.642], [2.706, 2.162, -10.375], [5.66, 2.002, -10.364], [1.88, 6.189, -10.296], [6.378, 6.311, -10.164], [2.076, 0.04, -8.974], [6.292, 4.1, -8.924], [2.085, 4.127, -8.839], [6.271, 0.068, -8.788], [4.204, 4.202, -7.392], [4.131, 8.326, -7.39], [-0.009, 4.132, -7.376], [0.05, 8.39, -7.389], [4.174, 6.263, -5.902], [4.169, 2.089, -5.931], [0.004, 6.264, -5.942], [0.005, 2.083, -5.883], [6.262, 2.087, -4.428], [6.262, 6.262, -4.428], [2.087, 2.087, -4.428], [2.087, 6.262, -4.428], [6.262, 4.174, -2.952], [6.262, 0.0, -2.952], [2.087, 4.174, -2.952], [2.087, 0.0, -2.952], [0.0, 8.349, -1.476], [0.0, 4.174, -1.476], [4.174, 8.349, -1.476], [4.174, 4.174, -1.476], [0.0, 2.087, 0.0], [0.0, 6.262, 0.0], [4.174, 2.087, 0.0], [4.174, 6.262, 0.0], [2.087, 6.262, 1.476], [2.087, 2.087, 1.476], [6.262, 6.262, 1.476], [6.262, 2.087, 1.476], [2.087, 0.0, 2.952], [2.087, 4.174, 2.952], [6.262, 0.0, 2.952], [6.262, 4.174, 2.952], [4.174, 4.174, 4.428], [4.174, 8.349, 4.428], [0.0, 4.174, 4.428], [0.0, 0.0, 4.428], [4.156, 6.258, 5.894], [4.187, 2.09, 5.888], [0.042, 6.264, 5.897], [-0.042, 2.085, 5.895], [6.239, 2.096, 7.433], [6.278, 6.265, 7.319], [2.071, 2.086, 7.318], [2.104, 6.252, 7.445], [6.211, 8.298, 8.844], [2.127, 0.058, 8.85], [6.263, 4.237, 8.848], [2.086, 4.104, 8.859], [8.339, 8.356, 10.262], [4.182, 4.175, 10.386], [-0.008, 4.147, 10.365], [4.172, 0.01, 10.477], [3.706, 6.225, 11.841], [4.658, 2.135, 11.851], [1.136, 6.292, 11.904], [7.225, 2.026, 11.982], [3.383, 5.872, 14.501], [4.934, 2.537, 14.515], [2.405, 3.375, 14.487], [0.766, 6.704, 14.518], [7.456, 1.665, 14.56], [5.834, 5.02, 14.587], [4.112, 0.038, 14.624], [8.248, 4.168, 14.74], [1.61, 0.896, 14.756], [6.581, 7.498, 14.761], [5.774, 5.013, 17.286], [2.456, 3.371, 17.322], [7.439, 1.692, 17.416], [4.116, 0.018, 17.374], [0.792, 6.687, 17.421], [3.283, 5.861, 17.344], [4.95, 2.524, 17.367], [8.289, 4.188, 17.402], [1.599, 0.853, 17.399], [6.632, 7.532, 17.409], [8.301, 4.186, 20.173], [4.117, 0.022, 20.179], [4.946, 2.515, 20.116], [0.778, 6.695, 20.152], [1.611, 0.853, 20.156], [5.79, 5.024, 20.08], [6.621, 7.536, 20.162], [2.449, 3.352, 20.127], [3.283, 5.862, 20.084], [7.45, 1.68, 20.187]]}}, {"contact_face": "(110)", "contact_strains_percent": [2.3, -3.5], "area_angstrom2": 104.6, "formula": "As26In47P54Sc35", "electron_barrier_eV": 0.56, "hole_barrier_eV": 0.78, "interface_energy_J_per_m2": 0.64, "rough_electron_barriers_at_the_semiconductors_upper_and_lower_faces_from_the_field_in_its_middle_eV": [0.41, 0.71], "k_mesh": [4, 2, 1], "largest_force_eV_per_angstrom": 0.043, "relaxation_settled": true, "thickest_mixed_layer_angstrom": 1.8, "contact_atoms": 61, "contact_atoms_over_3.6_angstrom_from_the_semiconductors": 39, "structure_from_the_learned_potential": {"lattice_angstrom": [[4.174, 8.349, 0.0], [-8.349, 8.349, 0.0], [-0.386, -4.568, 37.152]], "species": ["As", "As", "As", "As", "Sc", "As", "Sc", "Sc", "Sc", "Sc", "Sc", "Sc", "As", "Sc", "Sc", "P", "P", "Sc", "P", "P", "P", "Sc", "P", "In", "In", "In", "In", "In", "In", "P", "P", "P", "P", "P", "P", "In", "In", "In", "In", "In", "In", "P", "P", "P", "P", "P", "P", "In", "In", "In", "In", "In", "In", "P", "P", "P", "P", "P", "P", "In", "In", "In", "In", "In", "In", "P", "P", "P", "P", "P", "P", "In", "In", "In", "In", "In", "In", "P", "P", "P", "P", "P", "P", "In", "In", "In", "In", "In", "In", "P", "P", "P", "P", "P", "P", "In", "In", "In", "In", "In", "In", "P", "P", "P", "P", "P", "P", "P", "In", "In", "In", "In", "In", "P", "P", "P", "P", "Sc", "Sc", "P", "Sc", "Sc", "Sc", "Sc", "Sc", "As", "As", "As", "As", "Sc", "As", "Sc", "Sc", "Sc", "Sc", "Sc", "Sc", "As", "As", "As", "As", "As", "Sc", "Sc", "Sc", "Sc", "Sc", "As", "As", "As", "As", "As", "Sc", "Sc", "Sc", "Sc", "Sc", "As", "As", "As", "As", "As"], "cartesian_positions_angstrom": [[-3.749, 6.449, -15.11], [-1.23, 1.404, -15.01], [-0.486, 8.078, -14.987], [-2.982, 13.118, -14.967], [-2.427, 3.906, -15.001], [-6.219, 11.482, -14.925], [-5.023, 8.99, -14.938], [-1.733, 10.586, -14.945], [-4.173, 15.627, -14.86], [0.8, 5.57, -14.856], [1.275, 8.79, -13.258], [-5.397, 5.728, -13.238], [-0.027, 11.549, -13.183], [0.376, 2.322, -13.143], [-2.143, 7.007, -13.15], [-6.668, 8.184, -13.116], [-0.861, 4.676, -13.095], [-4.596, 12.382, -13.015], [2.466, 6.412, -12.881], [-3.268, 9.976, -12.772], [0.33, 10.217, -11.392], [-4.937, 8.652, -11.343], [-3.854, 6.383, -11.327], [-2.436, 14.278, -10.553], [1.386, 6.391, -10.443], [-6.855, 10.756, -10.403], [-1.994, 10.302, -10.347], [-1.519, 2.158, -10.295], [-1.534, 6.154, -10.14], [-6.336, 8.344, -9.075], [2.034, 4.356, -8.878], [2.092, 8.368, -8.91], [-2.111, 12.393, -8.837], [-2.093, 8.306, -8.772], [-1.999, 4.125, -8.729], [-0.017, -0.054, -7.437], [0.048, 4.192, -7.257], [0.043, 8.433, -7.362], [0.003, 12.522, -7.403], [-4.28, 8.325, -7.446], [-4.213, 12.486, -7.402], [0.021, 2.031, -5.904], [0.008, 6.325, -5.876], [0.009, 10.479, -5.871], [-4.195, 6.265, -5.929], [-4.204, 10.4, -5.926], [-4.16, 14.58, -5.922], [-6.262, 6.262, -4.428], [-6.262, 10.436, -4.428], [2.087, 6.262, -4.428], [-2.087, 2.087, -4.428], [-2.087, 6.262, -4.428], [-2.087, 10.436, -4.428], [-6.262, 8.349, -2.952], [2.087, 4.174, -2.952], [2.087, 8.349, -2.952], [-2.087, 4.174, -2.952], [-2.087, 8.349, -2.952], [-2.087, 12.524, -2.952], [0.0, 12.524, -1.476], [-4.174, 8.349, -1.476], [-4.174, 12.524, -1.476], [0.0, 0.0, -1.476], [0.0, 4.174, -1.476], [0.0, 8.349, -1.476], [-4.174, 6.262, 0.0], [-4.174, 10.436, 0.0], [-4.174, 14.611, 0.0], [0.0, 2.087, 0.0], [0.0, 6.262, 0.0], [0.0, 10.436, 0.0], [-2.087, 2.087, 1.476], [-2.087, 6.262, 1.476], [-2.087, 10.436, 1.476], [-2.087, 14.611, 1.476], [-6.262, 10.436, 1.476], [2.087, 6.262, 1.476], [-2.087, 4.174, 2.952], [-2.087, 8.349, 2.952], [-2.087, 12.524, 2.952], [-6.262, 8.349, 2.952], [2.087, 4.174, 2.952], [2.087, 8.349, 2.952], [0.0, 0.0, 4.428], [0.0, 4.174, 4.428], [0.0, 8.349, 4.428], [-4.174, 4.174, 4.428], [-4.174, 8.349, 4.428], [-4.174, 12.524, 4.428], [0.074, 2.087, 5.952], [0.041, 6.26, 5.893], [-0.061, 10.41, 5.94], [-4.153, 6.275, 5.861], [-4.189, 10.448, 5.938], [-4.247, 14.606, 5.883], [-2.115, 14.618, 7.235], [-6.205, 10.491, 7.528], [2.06, 6.123, 7.444], [-2.083, 1.973, 7.302], [-2.047, 6.373, 7.307], [-2.151, 10.437, 7.482], [-2.228, 4.187, 8.623], [2.207, 8.244, 8.819], [-2.153, 12.636, 8.814], [-6.103, 8.264, 8.848], [-6.241, 12.521, 9.135], [-2.194, 8.325, 9.024], [-4.197, 7.792, 9.918], [-4.216, 5.064, 9.98], [-0.342, 4.198, 10.246], [-4.101, 16.003, 10.389], [0.431, 8.885, 10.522], [-3.986, 13.099, 10.592], [-0.227, 1.327, 11.933], [-6.439, 10.205, 12.334], [-0.199, 6.876, 12.336], [-2.945, 11.571, 12.375], [-2.426, 2.929, 12.458], [-5.043, 7.73, 12.498], [-3.773, 5.182, 12.469], [-1.646, 9.337, 12.481], [0.954, 4.42, 12.707], [-1.359, 12.702, 14.195], [-2.036, 6.097, 14.204], [-4.639, 11.082, 14.26], [0.088, 10.193, 14.269], [-6.708, 6.869, 14.283], [-3.34, 8.531, 14.309], [2.624, 5.266, 14.384], [1.229, 7.619, 14.392], [-0.826, 3.611, 14.426], [0.528, 1.034, 14.465], [-1.648, 9.408, 16.273], [-4.112, 14.403, 16.292], [-2.507, 2.723, 16.296], [-4.995, 7.672, 16.275], [0.896, 4.394, 16.341], [2.935, 8.549, 16.282], [-3.748, 5.205, 16.226], [-6.198, 10.23, 16.349], [-0.42, 6.891, 16.295], [-2.924, 11.868, 16.269], [-1.232, 12.727, 18.219], [0.458, 1.043, 18.27], [-2.09, 6.045, 18.239], [-4.555, 11.064, 18.298], [1.275, 7.712, 18.265], [-0.808, 3.552, 18.243], [-3.326, 8.55, 18.226], [2.549, 5.223, 18.279], [0.004, 10.216, 18.229], [-6.638, 6.882, 18.26], [-4.993, 7.744, 20.2], [0.847, 4.375, 20.187], [-1.672, 9.37, 20.164], [-4.116, 14.4, 20.195], [-2.476, 2.709, 20.137], [-0.422, 6.872, 20.214], [-2.884, 11.9, 20.246], [2.98, 8.55, 20.188], [-3.753, 5.215, 20.22], [-6.243, 10.231, 20.273]]}, "structure_relaxed_in_r2scan": {"lattice_angstrom": [[4.174, 8.349, 0.0], [-8.349, 8.349, 0.0], [-0.382, -4.544, 37.148]], "species": ["As", "As", "As", "As", "Sc", "As", "Sc", "Sc", "Sc", "Sc", "Sc", "Sc", "As", "Sc", "Sc", "P", "P", "Sc", "P", "P", "P", "Sc", "P", "In", "In", "In", "In", "In", "In", "P", "P", "P", "P", "P", "P", "In", "In", "In", "In", "In", "In", "P", "P", "P", "P", "P", "P", "In", "In", "In", "In", "In", "In", "P", "P", "P", "P", "P", "P", "In", "In", "In", "In", "In", "In", "P", "P", "P", "P", "P", "P", "In", "In", "In", "In", "In", "In", "P", "P", "P", "P", "P", "P", "In", "In", "In", "In", "In", "In", "P", "P", "P", "P", "P", "P", "In", "In", "In", "In", "In", "In", "P", "P", "P", "P", "P", "P", "P", "In", "In", "In", "In", "In", "P", "P", "P", "P", "Sc", "Sc", "P", "Sc", "Sc", "Sc", "Sc", "Sc", "As", "As", "As", "As", "Sc", "As", "Sc", "Sc", "Sc", "Sc", "Sc", "Sc", "As", "As", "As", "As", "As", "Sc", "Sc", "Sc", "Sc", "Sc", "As", "As", "As", "As", "As", "Sc", "Sc", "Sc", "Sc", "Sc", "As", "As", "As", "As", "As"], "cartesian_positions_angstrom": [[-3.758, 6.437, -15.105], [-1.24, 1.391, -15.007], [-0.486, 8.062, -14.983], [-2.988, 13.106, -14.972], [-2.443, 3.884, -15.016], [-6.218, 11.458, -14.938], [-5.024, 8.954, -14.955], [-1.723, 10.586, -14.951], [-4.185, 15.619, -14.892], [0.799, 5.546, -14.872], [1.293, 8.757, -13.24], [-5.421, 5.714, -13.229], [-0.038, 11.536, -13.174], [0.394, 2.289, -13.144], [-2.12, 6.957, -13.146], [-6.682, 8.166, -13.134], [-0.86, 4.646, -13.113], [-4.609, 12.347, -13.009], [2.461, 6.396, -12.893], [-3.264, 9.976, -12.774], [0.344, 10.204, -11.391], [-4.954, 8.669, -11.37], [-3.862, 6.381, -11.346], [-2.438, 14.325, -10.524], [1.38, 6.404, -10.442], [-6.828, 10.787, -10.424], [-1.976, 10.308, -10.342], [-1.486, 2.19, -10.321], [-1.542, 6.18, -10.13], [-6.318, 8.359, -9.064], [2.016, 4.367, -8.867], [2.096, 8.391, -8.921], [-2.117, 12.402, -8.846], [-2.102, 8.32, -8.762], [-2.005, 4.132, -8.73], [-0.016, -0.047, -7.442], [0.037, 4.205, -7.25], [0.049, 8.444, -7.372], [-0.0, 12.52, -7.403], [-4.277, 8.332, -7.432], [-4.218, 12.494, -7.403], [0.017, 2.037, -5.903], [0.004, 6.338, -5.872], [0.008, 10.481, -5.867], [-4.194, 6.263, -5.923], [-4.204, 10.413, -5.918], [-4.162, 14.59, -5.92], [-6.262, 6.262, -4.428], [-6.262, 10.436, -4.428], [2.087, 6.262, -4.428], [-2.087, 2.087, -4.428], [-2.087, 6.262, -4.428], [-2.087, 10.436, -4.428], [-6.262, 8.349, -2.952], [2.087, 4.174, -2.952], [2.087, 8.349, -2.952], [-2.087, 4.174, -2.952], [-2.087, 8.349, -2.952], [-2.087, 12.524, -2.952], [0.0, 12.524, -1.476], [-4.174, 8.349, -1.476], [-4.174, 12.524, -1.476], [0.0, 0.0, -1.476], [0.0, 4.174, -1.476], [0.0, 8.349, -1.476], [-4.174, 6.262, 0.0], [-4.174, 10.436, 0.0], [-4.174, 14.611, 0.0], [0.0, 2.087, 0.0], [0.0, 6.262, 0.0], [0.0, 10.436, 0.0], [-2.087, 2.087, 1.476], [-2.087, 6.262, 1.476], [-2.087, 10.436, 1.476], [-2.087, 14.611, 1.476], [-6.262, 10.436, 1.476], [2.087, 6.262, 1.476], [-2.087, 4.174, 2.952], [-2.087, 8.349, 2.952], [-2.087, 12.524, 2.952], [-6.262, 8.349, 2.952], [2.087, 4.174, 2.952], [2.087, 8.349, 2.952], [0.0, 0.0, 4.428], [0.0, 4.174, 4.428], [0.0, 8.349, 4.428], [-4.174, 4.174, 4.428], [-4.174, 8.349, 4.428], [-4.174, 12.524, 4.428], [0.07, 2.09, 5.949], [0.047, 6.26, 5.887], [-0.063, 10.405, 5.94], [-4.156, 6.276, 5.866], [-4.194, 10.451, 5.936], [-4.25, 14.607, 5.881], [-2.122, 14.625, 7.235], [-6.212, 10.51, 7.536], [2.06, 6.126, 7.454], [-2.083, 1.98, 7.303], [-2.041, 6.381, 7.297], [-2.152, 10.441, 7.476], [-2.236, 4.196, 8.616], [2.226, 8.259, 8.819], [-2.153, 12.632, 8.811], [-6.099, 8.273, 8.847], [-6.267, 12.532, 9.141], [-2.225, 8.322, 9.011], [-4.205, 7.781, 9.902], [-4.221, 5.053, 9.968], [-0.364, 4.231, 10.246], [-4.093, 15.985, 10.388], [0.436, 8.806, 10.526], [-4.006, 13.088, 10.57], [-0.233, 1.294, 11.965], [-6.441, 10.2, 12.339], [-0.212, 6.896, 12.37], [-2.961, 11.56, 12.36], [-2.405, 2.923, 12.445], [-5.045, 7.726, 12.505], [-3.771, 5.216, 12.454], [-1.629, 9.332, 12.48], [0.955, 4.394, 12.684], [-1.354, 12.709, 14.197], [-2.043, 6.1, 14.233], [-4.632, 11.087, 14.282], [0.084, 10.216, 14.267], [-6.715, 6.872, 14.287], [-3.338, 8.541, 14.317], [2.617, 5.283, 14.375], [1.237, 7.633, 14.395], [-0.819, 3.609, 14.42], [0.522, 1.048, 14.481], [-1.648, 9.4, 16.281], [-4.125, 14.415, 16.301], [-2.501, 2.716, 16.293], [-5.004, 7.683, 16.28], [0.902, 4.406, 16.337], [2.936, 8.567, 16.287], [-3.749, 5.204, 16.227], [-6.196, 10.236, 16.346], [-0.413, 6.895, 16.294], [-2.924, 11.879, 16.267], [-1.238, 12.73, 18.212], [0.46, 1.048, 18.275], [-2.095, 6.038, 18.234], [-4.552, 11.066, 18.295], [1.268, 7.722, 18.271], [-0.806, 3.559, 18.236], [-3.324, 8.552, 18.219], [2.546, 5.228, 18.285], [0.003, 10.223, 18.225], [-6.64, 6.887, 18.26], [-4.986, 7.735, 20.2], [0.851, 4.355, 20.186], [-1.667, 9.372, 20.162], [-4.119, 14.416, 20.186], [-2.483, 2.717, 20.144], [-0.42, 6.875, 20.207], [-2.885, 11.908, 20.243], [2.977, 8.56, 20.178], [-3.754, 5.214, 20.212], [-6.238, 10.226, 20.255]]}}], "notes_on_the_results": {"notes": ["in cells 1 and 2 the two interfaces together are rich in the semiconductor's anions, as the search could choose among a face's endings and add atoms; a real contact with fewer to draw on could have another barrier", "at electron barriers under 0.09 eV the Fermi level is inside r²SCAN's own conduction band, whose electrons may hold the barrier up", "in 1 of its 2 cells the two crystals have mixed, so the interface isn't abrupt: the barrier there is that of the mixed layer found, and not of the contact's own crystal and face, and the interface energy includes the heat of that reaction, as far as this thin cell and short search let it go", "the search could add or remove atoms at the chemical potentials given, as if from a reservoir, and the interface energy includes what that gained; had the two crystals been their only source, with pure elements left over, the same cells would give 1.66 J/m², or less if those elements reacted in turn"]}, "run_times": ["structure search with the learned potential PET-MAD, 2 runs (114 to 162 atoms): 500 to 619 s each on 16 vCPUs (AMD EPYC, Intel Xeon).", "r²SCAN relaxation in our DFT code, 2 runs (114 to 162 atoms): 105 to 171 s each on 16 vCPUs (AMD EPYC).", "r²SCAN single point in our DFT code (114 atoms): 372 s on 16 vCPUs (AMD EPYC).", "r²SCAN single point in our DFT code (162 atoms): 190 s on 16 vCPUs (AMD EPYC)."]}